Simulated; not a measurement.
{"material": "ZrNi₂Ga on CdSe(000-1)", "family": "metallic compounds on III–V and II–VI semiconductors", "design": {"semiconductor": "CdSe", "face": "(000-1)", "contact": "ZrNi2Ga"}, "name": "ZrNi₂Ga on CdSe(000-1)", "semiconductor": "CdSe", "semiconductor_face": "(000-1)", "contact": "ZrNi2Ga", "contact_structure": "relaxed from COD 1522464", "contact_space_group": "Fm-3m", "spin": "none, so any magnetic order is left out", "terminating_element": null, "segregated_element": null, "method": "Periodic cells of alternating semiconductor and contact, each with two interfaces and its own orientation of the contact, which takes the strain. The learned potential PET-MAD chose each cell's endings and arrangement. Our DFT code then relaxed all but the semiconductor's middle in r²SCAN (PAW, 480 eV). A barrier joins r²SCAN's Fermi level to the bulk's HSE06 band edges through the electrostatic potential in that middle, with spin–orbit coupling in the valence edge. It is the named face's, and the interface energy is the mean of that face's and the opposite one's. The interface energy is against the bulk semiconductor and the strained contact, whose strain energy is the learned potential's, at the chemical potentials given, which are in the middle of any range that is left free, and against the pure element for any added atoms. That with no reservoir has each cell at the potentials that favour it least, of those that the two crystals allow. A relaxation has settled once its forces are under 0.12 eV/Å and the next step promises under 0.03 eV, or once they are under 0.35 eV/Å and two steps have gained under 0.03 eV.", "check_against_measurements": {"summary": "This method failed its comparison with measurements on such contacts. Against 47 published barriers of cleanly laid contacts on III–V crystals, nearly all pure metals and two on an antimony-covered face, it was 0.30 eV off (root mean square), and 0.19 eV too low on average. The difference between two contacts on one crystal was 0.22 eV off, which is worse than the 0.17 eV of predicting none, though the difference between two semiconductors under one metal did beat that. These compounds, the ordered alloys and interface energies are unchecked. So these values are this method's, and aren't known to be a real contact's.", "properties": {}}, "notes": ["on this polar face the barrier is rough, as the potential's slope in the semiconductor's middle is followed in a straight line to the face", "every interface is clean and at 0 K; the search lets the outer 3 to 4 Å of each crystal mix, which for a reactive metal can take up most or all of the contact, as that may be only 11 Å thick", "the search is short and can miss the lowest arrangement, and the barriers have no image lowering or band bending", "the k-mesh is shifted to leave out the zone's centre, so states at a band's very edge aren't sampled; a negative barrier means that the Fermi level lies in the band, and its size is rough", "VASP supplied the band edges' small steps from the k-mesh to the true extrema, and the spin–orbit shift", "the search could add or remove outer atoms, so the element that meets the contact needn't be the one that usually ends this face", "the comparison with measurements above has no II–VI crystal; in a separate one, electron barriers on ZnS, ZnTe and CdTe were nearly 0.4 eV too low"], "caution": "Some of these results are doubtful; see the notes after them.", "electron_barrier_eV": 0.41, "hole_barrier_eV": 1.0, "hse06_band_gap_eV": 1.41, "interface_energy_J_per_m2": -0.36, "interface_energy_with_no_reservoir_J_per_m2": 0.73, "values_are": "means over the cells", "cells_without_a_result": 0, "barrier_standard_error_eV": 0.14, "barrier_standard_error_is": "from the 0.14 eV by which such a contact's cells usually scatter", "chemical_potentials_against_the_elements_eV": {"Cd": -0.76, "Se": -0.76, "Zr": -0.72, "Ni": -0.36, "Ga": -0.72}, "cells": [{"contact_face": "(111)", "contact_strains_percent": [1.4, 1.4], "area_angstrom2": 49.1, "formula": "Cd20Ga12Ni24Se25Zr14", "electron_barrier_eV": 0.41, "hole_barrier_eV": 1.0, "interface_energy_J_per_m2": -0.36, "rough_electron_barrier_at_the_opposite_face_eV": -0.54, "k_mesh": [4, 4, 1], "largest_force_eV_per_angstrom": 0.109, "relaxation_settled": true, "thickest_mixed_layer_angstrom": 0.5, "contact_atoms": 50, "contact_atoms_over_3.6_angstrom_from_the_semiconductors": 35, "structure_from_the_learned_potential": {"lattice_angstrom": [[6.519, 3.764, 0.0], [-6.519, 3.764, 0.0], [-2.015, -1.322, 41.65]], "species": ["Ni", "Ni", "Ni", "Ga", "Ga", "Ga", "Ni", "Ni", "Ni", "Zr", "Zr", "Zr", "Se", "Se", "Se", "Se", "Cd", "Cd", "Cd", "Se", "Se", "Se", "Cd", "Cd", "Cd", "Se", "Se", "Se", "Cd", "Cd", "Cd", "Se", "Se", "Se", "Cd", "Cd", "Cd", "Se", "Se", "Se", "Cd", "Cd", "Cd", "Se", "Se", "Se", "Cd", "Cd", "Cd", "Se", "Se", "Se", "Cd", "Se", "Se", "Se", "Zr", "Zr", "Cd", "Ni", "Ni", "Ni", "Ga", "Ga", "Ga", "Ni", "Ni", "Ni", "Zr", "Zr", "Zr", "Ni", "Ni", "Ni", "Ga", "Ga", "Ga", "Ni", "Ni", "Ni", "Zr", "Zr", "Zr", "Ni", "Ni", "Ni", "Ga", "Ga", "Ga", "Ni", "Ni", "Ni", "Zr", "Zr", "Zr"], "cartesian_positions_angstrom": [[2.174, 6.389, -15.72], [0.034, 2.625, -15.723], [-2.158, 6.362, -15.737], [-2.148, 1.364, -15.383], [0.005, 5.132, -15.318], [-4.329, 5.122, -15.314], [-2.158, 3.904, -14.548], [0.043, 7.619, -14.553], [2.149, 3.851, -14.501], [-0.301, 2.43, -13.207], [-4.008, 2.427, -13.204], [4.36, 2.987, -13.212], [-6.086, 3.617, -12.138], [-2.154, 4.36, -12.14], [1.763, 3.611, -12.104], [-2.155, 1.365, -11.613], [2.193, 3.787, -9.322], [-2.169, 3.759, -9.347], [-6.529, 3.786, -9.343], [2.178, 1.264, -8.502], [-2.166, 1.264, -8.376], [0.0, 5.033, -8.502], [2.173, 1.255, -5.757], [-2.173, 1.255, -5.757], [0.0, 5.018, -5.757], [-2.173, 3.764, -4.877], [0.0, 0.0, -4.877], [2.173, 3.764, -4.877], [-2.173, 3.764, -2.212], [0.0, 0.0, -2.212], [2.173, 3.764, -2.212], [2.173, 1.255, -1.332], [-2.173, 1.255, -1.332], [0.0, 5.018, -1.332], [2.173, 1.255, 1.332], [-2.173, 1.255, 1.332], [0.0, 5.018, 1.332], [-2.173, 3.764, 2.212], [0.0, 0.0, 2.212], [2.173, 3.764, 2.212], [-2.173, 3.764, 4.877], [0.0, 0.0, 4.877], [2.173, 3.764, 4.877], [2.173, 1.255, 5.757], [-2.173, 1.255, 5.757], [0.0, 5.018, 5.757], [2.19, 1.281, 8.405], [-2.142, 1.23, 8.405], [-0.01, 5.004, 8.407], [-6.425, 3.72, 9.423], [-2.246, 3.702, 9.43], [2.181, 3.852, 9.43], [-4.336, 2.509, 10.784], [0.105, 5.05, 12.704], [-1.995, 1.227, 12.707], [2.355, 1.323, 12.708], [0.155, 2.531, 13.672], [-2.015, 6.297, 13.91], [-4.171, 2.534, 14.207], [0.042, 4.996, 15.115], [2.358, 1.41, 15.118], [-1.904, 1.184, 15.119], [-2.083, 3.83, 15.928], [-6.353, 3.701, 15.935], [2.408, 3.832, 15.934], [0.162, 2.533, 16.072], [-2.011, 6.297, 16.539], [-4.184, 2.537, 16.843], [-1.811, 1.38, 17.67], [0.154, 4.82, 17.667], [-4.368, 5.164, 17.668], [-2.274, 3.917, 18.451], [-6.331, 3.494, 18.463], [2.579, 3.954, 18.462], [-2.007, 6.296, 19.295], [0.172, 2.528, 19.433], [-4.175, 2.534, 19.368], [-2.178, 1.165, 20.299], [0.172, 5.247, 20.291], [-4.0, 4.94, 20.301], [-1.904, 3.735, 21.05], [-6.356, 3.889, 21.066], [2.251, 3.732, 21.062], [-2.023, 6.281, 21.941], [0.177, 2.523, 22.181], [-4.171, 2.526, 21.962], [-2.028, 1.273, 22.896], [0.174, 5.09, 22.891], [-4.142, 5.035, 22.9], [-1.974, 3.808, 23.593], [-6.334, 3.864, 23.614], [2.321, 3.797, 23.626], [-1.987, 6.316, 24.595], [0.162, 2.559, 24.667], [-4.174, 2.553, 24.601]]}, "structure_relaxed_in_r2scan": {"lattice_angstrom": [[6.519, 3.764, 0.0], [-6.519, 3.764, 0.0], [-2.077, -1.433, 41.586]], "species": ["Ni", "Ni", "Ni", "Ga", "Ga", "Ga", "Ni", "Ni", "Ni", "Zr", "Zr", "Zr", "Se", "Se", "Se", "Se", "Cd", "Cd", "Cd", "Se", "Se", "Se", "Cd", "Cd", "Cd", "Se", "Se", "Se", "Cd", "Cd", "Cd", "Se", "Se", "Se", "Cd", "Cd", "Cd", "Se", "Se", "Se", "Cd", "Cd", "Cd", "Se", "Se", "Se", "Cd", "Cd", "Cd", "Se", "Se", "Se", "Cd", "Se", "Se", "Se", "Zr", "Zr", "Cd", "Ni", "Ni", "Ni", "Ga", "Ga", "Ga", "Ni", "Ni", "Ni", "Zr", "Zr", "Zr", "Ni", "Ni", "Ni", "Ga", "Ga", "Ga", "Ni", "Ni", "Ni", "Zr", "Zr", "Zr", "Ni", "Ni", "Ni", "Ga", "Ga", "Ga", "Ni", "Ni", "Ni", "Zr", "Zr", "Zr"], "cartesian_positions_angstrom": [[2.184, 6.441, -15.686], [0.061, 2.691, -15.786], [-2.131, 6.403, -15.718], [-2.126, 1.413, -15.383], [0.035, 5.166, -15.345], [-4.321, 5.18, -15.352], [-2.138, 3.968, -14.528], [0.071, 7.635, -14.518], [2.163, 3.864, -14.515], [-0.294, 2.453, -13.246], [-3.958, 2.444, -13.206], [4.382, 3.053, -13.205], [-6.022, 3.638, -12.13], [-2.126, 4.425, -12.138], [1.764, 3.638, -12.12], [-2.114, 1.405, -11.565], [2.179, 3.769, -9.342], [-2.176, 3.744, -9.373], [-6.534, 3.77, -9.359], [2.173, 1.251, -8.483], [-2.178, 1.247, -8.352], [-0.009, 5.02, -8.483], [2.173, 1.255, -5.757], [-2.173, 1.255, -5.757], [0.0, 5.018, -5.757], [-2.173, 3.764, -4.877], [0.0, 0.0, -4.877], [2.173, 3.764, -4.877], [-2.173, 3.764, -2.212], [0.0, 0.0, -2.212], [2.173, 3.764, -2.212], [2.173, 1.255, -1.332], [-2.173, 1.255, -1.332], [0.0, 5.018, -1.332], [2.173, 1.255, 1.332], [-2.173, 1.255, 1.332], [0.0, 5.018, 1.332], [-2.173, 3.764, 2.212], [0.0, 0.0, 2.212], [2.173, 3.764, 2.212], [-2.173, 3.764, 4.877], [0.0, 0.0, 4.877], [2.173, 3.764, 4.877], [2.173, 1.255, 5.757], [-2.173, 1.255, 5.757], [0.0, 5.018, 5.757], [2.199, 1.301, 8.421], [-2.116, 1.248, 8.421], [0.005, 5.018, 8.423], [-6.413, 3.73, 9.411], [-2.227, 3.727, 9.406], [2.202, 3.863, 9.412], [-4.308, 2.523, 10.872], [0.083, 5.051, 12.621], [-2.056, 1.286, 12.626], [2.274, 1.304, 12.654], [0.098, 2.554, 13.718], [-2.064, 6.319, 13.726], [-4.229, 2.539, 14.255], [-0.003, 4.995, 15.021], [2.283, 1.423, 15.057], [-1.943, 1.227, 15.029], [-2.096, 3.783, 15.938], [-6.374, 3.775, 15.938], [2.292, 3.829, 15.943], [0.113, 2.544, 16.16], [-2.06, 6.306, 16.165], [-4.233, 2.535, 16.884], [-1.97, 1.244, 17.576], [0.035, 4.99, 17.568], [-4.236, 5.142, 17.604], [-2.165, 3.73, 18.491], [-6.279, 3.723, 18.488], [2.29, 3.957, 18.478], [-2.073, 6.291, 19.316], [0.125, 2.514, 19.32], [-4.223, 2.536, 19.38], [-2.105, 1.248, 20.208], [0.136, 5.042, 20.192], [-4.208, 4.967, 20.266], [-2.024, 3.758, 21.074], [-6.415, 3.779, 21.06], [2.265, 3.777, 21.073], [-2.102, 6.322, 21.937], [0.131, 2.507, 21.987], [-4.215, 2.554, 21.983], [-2.056, 1.246, 22.864], [0.118, 5.021, 22.84], [-4.21, 5.011, 22.86], [-2.034, 3.71, 23.618], [-6.401, 3.75, 23.601], [2.328, 3.717, 23.658], [-2.029, 6.238, 24.574], [0.14, 2.498, 24.586], [-4.233, 2.504, 24.582]]}}], "notes_on_the_results": {"notes": ["in cell 1 the two interfaces together are rich in the semiconductor's anions, as the search could choose among a face's endings and add atoms; a real contact with fewer to draw on could have another barrier", "a negative interface energy may mean that the two crystals gain by reacting, or may come from where a free chemical potential was put in its range. The barrier is that of the arrangements found, and another search could give a different one", "the search could add or remove atoms at the chemical potentials given, as if from a reservoir, and the interface energy includes what that gained; had the two crystals been their only source, with pure elements left over, the same cells would give 0.73 J/m², or less if those elements reacted in turn", "the calculated gap is 0.2 to 0.4 eV narrower than the measured one"]}, "run_times": ["structure search with the learned potential PET-MAD (95 atoms): 549 s on 16 vCPUs (AMD EPYC).", "r²SCAN relaxation in our DFT code (95 atoms): 376 s on 16 vCPUs (AMD EPYC).", "r²SCAN single point in our DFT code (95 atoms): 530 s on 16 vCPUs (AMD EPYC)."]}